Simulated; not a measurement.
{"formula": "AcZnAsO", "space_group": "P4/nmm", "property": "refractive index and optical absorption", "method": {"name": "r²SCAN by independent particles, moved to HSE06's gap, without excitons, local fields, phonons or spin–orbit coupling", "program": "dft", "known_error": "In our tests on 54 crystals with direct gaps over 1.2 eV, it missed the refractive index measured below the gap by 3% on average, while Abbe numbers were about a quarter too high, and absorption near the edge was often only half the measured."}, "notes": ["The onsets share the error of HSE06's gap. In our tests on 150 semiconductors to which it gave 1 to 4 eV, HSE06 missed the measured gap by 0.3 eV on average, and was up to about 1 eV too narrow in ionic ones.", "The remaining notes are on the crystal's structure and ground state.", "With spin–orbit coupling a gap in r²SCAN is usually too narrow, so it needn't be nearer the real one than the gap without."], "caution": "Some of these results are doubtful; see the notes after them.", "structure": {"origin_choice": 2, "cell": {"a": 4.181, "c": 9.337}, "sites": [["Ac", "2c", 0.25, 0.25, 0.3608], ["Zn", "2a", 0.75, 0.25, 0], ["As", "2c", 0.25, 0.25, 0.8393], ["O", "2b", 0.75, 0.25, 0.5]], "relaxed_in": "r²SCAN", "starting_structure": "a calculated one from the Open Quantum Materials Database"}, "values": {"refractive_index_at_long_wavelengths": 2.87, "electronic_permittivity": 8.23, "refractive_index_at_589_nm": 3.18, "refractive_index_at_589_nm_by_polarisation": {"across c": 3.3, "along c": 2.93}, "birefringence_at_long_wavelengths": 0.22, "birefringence_at_589_nm": 0.364, "abbe_number": null, "onset_of_direct_absorption_at_1_per_μm_eV": 2.69, "onset_above_band_gap_eV": 1.58, "onset_of_direct_absorption_at_10_per_μm_eV": 3.06, "direct_absorption_at_589_nm_per_μm": 0.089, "efficiency_of_an_ideal_solar_cell_0.5_μm_thick_by_direct_absorption_percent": 4.6}, "ground_state": {"method": "r²SCAN", "program": "dft", "energy_above_hull_meV_per_atom": 0, "magnetic_order": "none"}, "notes_on_the_results": {"notes": ["Every transition is moved up by 0.41 eV, which makes the least direct gap 1.10 eV, as in HSE06. That is also its band gap.", "The transition across r²SCAN's least direct gap, at Γ, is forbidden or nearly so: its Kane energy 2|p|²/m is under 0.01 eV. The first transition at that point whose mean Kane energy is 1 eV or more lies 1.56 eV higher.", "Direct absorption that is under 1 per μm, but can still matter in a thick piece, begins at the least direct gap of 1.10 eV.", "Some polarisation reaches 1 per μm at 2.67 eV, and at 3.03 eV all of them do, a spread of 0.36 eV. By axis, it is first reached at 2.67 eV across c and 3.03 eV along c.", "Up to 8 eV, the mean ε₂, smoothed by 0.1 eV, has peaks of 14 at 3.8 eV and 16 at 5.2 eV.", "Light of 589 nm lies above the direct gap, so the index there is the real part of a complex one, which we haven't tested and which can change fast with the wavelength. The mean index rises by 0.3192 from 656 to 486 nm, for an Abbe number of 6.8, which doesn't count, since the crystal absorbs at or near those wavelengths.", "Sunlight (AM1.5G) offers 44.2 mA/cm² above the band gap of 1.10 eV, of which a film 500 nm thick on a mirror, with no reflection at its front, absorbs 6.5. With only the radiative loss of a perfect absorber with that gap, a film's efficiency would be 4.6%.", "Spin–orbit coupling, which is left out, narrows the least direct gap by 0.15 eV, and may move the onsets by as much. The absorption at 589 nm could then be much stronger.", "The remaining notes are on the crystal's structure and ground state.", "At its size, the gap in r²SCAN is typically 20 to 40% too narrow, by our tests, and can be under half the real one."]}, "run_times": {"this_property": ["HSE06 single point with band energies (8 atoms, 147 k-points, bands at 1 k-point): 35 s on 16 vCPUs (Intel Xeon).", "r²SCAN single point with independent-particle optics, 2 runs (8 atoms, 196 k-points): 26 s (1 k-point for the optics, 36 empty bands) and 6.2 min (56 empty bands, k·p interpolation between the k-points) on 4 vCPUs (Intel Xeon).", "Together these used 36 vCPU-minutes."]}}